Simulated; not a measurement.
{"formula": "RaYCuCoO5", "space_group": "P4/nmm", "property": "magnetic ground state among collinear orders", "method": {"name": "r²SCAN+U (U = 3 eV on Cu and 2.3 eV on Co)", "program": "dft", "known_error": "On oxides and halides with a U in our tests, it told rightly whether a magnet has a net moment or is an antiferromagnet in 158 of 184, missed measured ordered moments by 0.3 μB on average, and gave an order to 10 of 11 that really have none."}, "notes": ["The moments are spins alone, and a site's is that within a sphere whose radius is about 0.4 of its atom's shortest bond.", "A label such as O1 counts that element's sites, in the structure's order.", "The values with spin–orbit coupling rest on a further run, with no atom moved and the spins started along c. All the others leave it out.", "Nearly all the compounds of Ra from which the hull is built are copies of like elements' compounds, so a missing competing phase is likelier than usual.", "In our tests on ten oxides and oxychlorides of divalent Cu, the gap in r²SCAN with a U missed measured ones by 0.4 eV on average, and was from 1.0 too narrow to 0.4 too wide.", "Where Cu is beyond divalent, the gap and the moments can be false: r²SCAN with a U gave both to LaCuO₃, whose films are paramagnetic metals (Wang et al., arXiv:2504.07369, 2025)."], "caution": "Some of these results are doubtful; see the notes after them.", "structure": {"origin_choice": 2, "cell": {"a": 5.52, "c": 7.694}, "sites": [["Ra", "2a", 0.75, 0.25, 0], ["Y", "2b", 0.75, 0.25, 0.5], ["Cu", "2c", 0.25, 0.25, 0.2939], ["Co", "2c", 0.25, 0.25, 0.7442], ["O", "2c", 0.25, 0.25, 0.9762], ["O", "8j", 0.0017, 0.0017, 0.6822]], "relaxed_in": "r²SCAN+U (U = 3 eV on Cu and 2.3 eV on Co)", "starting_structure": "a guess, made by putting other elements into another crystal's structure, with its cell estimated from like compounds, by learned potentials and a fit to DFT's volumes"}, "values": {"magnetic_order": "antiferromagnetic", "kind_of_order_is_decided_in_this_method": true, "net_moment_μB_per_formula_unit": 0.0, "site_moments_μB": {"Cu": [0.59, -0.59], "Co": [2.71, -2.71], "O1": [0.32, -0.32]}, "with_spin_orbit": {"sizes_of_spin_moments_μB": {"Cu": 0.59, "Co": 2.71, "O": {"from": 0.03, "to": 0.32}}}, "without_it_on_the_same_k_points": {"sizes_of_spin_moments_μB": {"Cu": 0.59, "Co": 2.71, "O": {"from": 0.03, "to": 0.32}}}, "list_of_orders": [{"order": "the ground state's order (spins opposed in none of the Co–Co pairs at 5.42 Å, none at 5.52 Å and all at 5.54 Å)", "energy_meV_per_magnetic_atom": -12.5}, {"order": "spins opposed in all of the Co–Co pairs at 5.42 Å, none at 5.52 Å and all at 5.54 Å", "energy_meV_per_magnetic_atom": -9.6}, {"order": "spins opposed in all of the Co–Co pairs at 5.42 Å, none at 5.52 Å and none at 5.54 Å", "energy_meV_per_magnetic_atom": -0.5}, {"order": "parallel spins on Co with Cu opposed", "energy_meV_per_magnetic_atom": 0}]}, "ground_state": {"method": "r²SCAN+U", "program": "dft", "energy_above_hull_meV_per_atom": 15}, "notes_on_the_results": {"notes": ["By their coarse meshes of k-points, the list's energies can be several meV off.", "Another structure of this formula, one built by analogy with a form of BaYCuCoO₅, in space group P4mm, lies 6 meV per atom below the crystal.", "Spins are opposed in all of the Co–Cu pairs at 3.46 Å and in all at 3.91 Å. The pairs that O bridges at over 140° are Co–O–Cu at 3.91 Å (161°), all opposed; and Co–O–Cu at 4.23 Å (180°), all parallel.", "This is the lowest state found from eight collinear starts. The list's distances and energies, per Cu or Co atom, are from rougher runs with fewer k-points, on the structure relaxed from parallel spins. With the full k-points, and relaxed only where that promised a gain, this state lies 12.4 meV per Cu or Co atom below the state whose large Co spins are parallel. Relaxing this order promised next to no gain, so its structure is the one to which the parallel start relaxed. The list leaves out further states, from +66 up.", "The electrons with a U may settle in several states, and this is the lowest that a search found in this cell."]}}